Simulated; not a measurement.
{"formula": "RbTaTeO6", "space_group": "P-31c", "property": "orbital make-up of the electronic states", "method": {"name": "r²SCAN, with Löwdin's projections of the states", "program": "our DFT code", "known_error": "In our tests on 61 crystals, our DFT code and VASP agreed within 0.05 eV on a centre and 1 point on a share nine times in ten, but another choice of orbitals often changes a share by 10 to 60% of itself, and typically moves a centre by 0.1 eV, or by 0.3 for an early metal's d and 0.7 for a metal's p."}, "notes": ["Our DFT code projects the states on free atoms' orbitals, made orthogonal by Löwdin's method, and our own script averages over energy, so counts and shares are approximate.", "A shell's centre is the mean energy of the middle 80% of its filled states, over all its element's atoms, and its marks are the means around their 10% and 90% points. Its count includes its share of the bonds, so a formally empty shell has one too.", "What a shell has below the lowest energy that is counted, as in the 2s bands of N, O and F, is left out, so its count can be short.", "Energies are from the valence-band top, and states are counted down to −12 eV, or −17 for Rb 4p and Te 5s. A shell may have gaps between its marks, so its centre is a mean and needn't be a level. Weight in a distant band can pull a mark far out, and the centre too.", "The shares of the highest filled and the lowest empty state are means over any states that are degenerate with them. Those within 0.3 eV can differ, since a flatter band nearby can outweigh that state.", "The rest of the states lies in shells that aren't named, such as most elements' outer s, or in no orbital, as between the atoms. Most metals' empty p shells aren't projected on, so their neighbours' counts and shares take in part of that weight.", "These states are calculated without spin–orbit coupling, which would split Rb 4p, Ta 5d and Te 5p.", "The remaining notes are on the crystal's structure and ground state.", "The gap in r²SCAN is typically 20 to 30% too narrow, by our tests."], "values": {"filled_shells": {"Rb 4p": {"electrons_per_atom": 6.0, "centre_eV": -7.47, "lower_mark_eV": -7.5, "upper_mark_eV": -7.3}, "Ta 5d": {"electrons_per_atom": 2.3, "centre_eV": -3.16, "lower_mark_eV": -5.2, "upper_mark_eV": -1.3}, "Te 5s": {"electrons_per_atom": 0.7, "centre_eV": -8.76, "lower_mark_eV": -9.0, "upper_mark_eV": -7.3}, "Te 5p": {"electrons_per_atom": 1.2, "centre_eV": -4.9, "lower_mark_eV": -5.3, "upper_mark_eV": -3.3}, "O 2p": {"electrons_per_atom": 4.9, "centre_eV": -1.87, "lower_mark_eV": -4.9, "upper_mark_eV": -0.3}}, "shares_within_0.3_eV_of_the_valence_band_top_percent": {"O 2p": 97, "the rest": 3}, "shares_within_0.3_eV_of_the_conduction_band_bottom_percent": {"Ta 5d": 38, "O 2p": 26, "Te 5s": 23, "the rest": 13}, "shares_of_the_highest_filled_state_percent": {"O 2p": 97, "the rest": 2}, "shares_of_the_lowest_empty_state_percent": {"Ta 5d": 35, "O 2p": 24, "Te 5s": 23, "the rest": 18}}, "structure": {"cell": {"a": 5.308, "c": 12.531}, "sites": [["Rb", "2b", 0, 0, 0], ["Ta", "2c", "1/3", "2/3", 0.25], ["Te", "2d", "2/3", "1/3", 0.25], ["O", "12i", 0.0087, 0.3978, 0.6626]], "relaxed_in": "r²SCAN", "starting_structure": "a calculated one from the Alexandria database"}, "ground_state": {"method": "r²SCAN", "program": "our DFT code", "energy_above_hull_meV_per_atom": 87, "magnetic_order": "none"}, "notes_on_the_results": {"notes": ["The highest energy at which Rb 4p holds most of the states is −7.30 eV, and the next band begins 1.90 eV above that.", "The remaining notes are on the crystal's structure and ground state.", "The crystal lies 87 meV per atom above another structure of this formula, one built by analogy with a form of RbTaWO₆, in space group Imma."]}, "run_times": {"this_property": ["Our DFT code, r²SCAN single point with density of states (18 atoms, 108 k-points, 720-point k-mesh for the density of states): 32 s on 16 vCPUs (Intel Xeon)."]}}